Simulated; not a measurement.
{"formula": "DyMnB4", "space_group": "Pbam", "property": "magnetic ground state among collinear orders", "method": {"name": "r²SCAN", "program": "our DFT code", "known_error": "On metals of V to Ni other than oxides and halides in our tests, it told rightly whether a magnet has a net moment or is an antiferromagnet in 82 of 96, made strong magnets' net moments 14% too large on average, and gave moments to 13 of 22 that have no magnetic order. Its competing phases and elements may have used one too. Put on one zero, their energies agreed within 0.13 meV per atom in nine of ten, but about one magnetic run in fifty ended in another state."}, "notes": ["The moments are spins alone, and a site's is that within a sphere whose radius is about 0.4 of its atom's shortest bond.", "A label such as B2 counts that element's sites, in the structure's order.", "Dy is calculated as trivalent, with its 4f electrons held in the core, so their moment and levels are left out. Its PAW file is pslibrary's, regenerated with an added f projector that was set by agreement with VASP.", "r²SCAN can give a metal moments that are too large, or that the real one lacks, and can choose the wrong order."], "caution": "Some of these results are doubtful; see the notes after them.", "structure": {"cell": {"a": 5.936, "b": 11.504, "c": 3.4}, "sites": [["Dy", "4g", 0.127, 0.1507, 0], ["Mn", "4g", 0.1328, 0.4138, 0], ["B", "4h", 0.0236, 0.691, 0.5], ["B", "4h", 0.1123, 0.5466, 0.5], ["B", "4h", 0.1373, 0.9677, 0.5], ["B", "4h", 0.2157, 0.8149, 0.5]], "relaxed_in": "r²SCAN", "starting_structure": "a calculated one from the Materials Project"}, "values": {"magnetic_order_without_4f_moments": "antiferromagnetic", "kind_of_order_is_decided_in_this_method": true, "net_moment_without_4f_moments_μB_per_formula_unit": 0.0, "site_moments_without_4f_moments_μB": {"Mn": [2.2, -2.2, 2.12, -2.12], "B2": [0.04, -0.04], "B4": [0.03, -0.03]}, "list_of_orders": [{"order": "spins opposed in none of the Mn–Mn pairs at 2.52 Å, none at 3.39 Å, 2/3 at 4.80 Å, 2/3 at 5.87 Å, all at 5.92 Å and none at 5.93 Å", "energy_meV_per_magnetic_atom": -17.0}, {"order": "the ground state's order (spins opposed in none of the Mn–Mn pairs at 2.52 Å, none at 3.39 Å, 2/3 at 4.80 Å, 2/3 at 5.87 Å, half at 5.92 Å and all at 5.93 Å)", "energy_meV_per_magnetic_atom": -15.2}, {"order": "parallel spins", "energy_meV_per_magnetic_atom": 0}, {"order": "spins opposed in none of the Mn–Mn pairs at 2.52 Å, all at 3.39 Å, none at 4.80 Å, all at 5.87 Å, none at 5.92 Å and none at 5.93 Å", "energy_meV_per_magnetic_atom": 20}, {"order": "spins opposed in all of the Mn–Mn pairs at 2.52 Å, none at 3.39 Å, all at 4.80 Å, all at 5.87 Å, none at 5.92 Å and none at 5.93 Å", "energy_meV_per_magnetic_atom": 127}]}, "ground_state": {"method": "r²SCAN", "program": "our DFT code", "energy_above_hull_meV_per_atom": 0}, "notes_on_the_results": {"notes": ["By their coarse meshes of k-points, the list's energies can be several meV off.", "Spins are parallel out to 4.24 Å, and opposed in 2/3 of the Mn–Mn pairs at 4.79 Å and in 2/3 at 5.88 Å. The spins form alternating (110) layers, 1.2 to 3.0 Å apart.", "This is the lowest state found from 19 collinear starts. The list's distances and energies, per Mn, are from rougher runs with fewer k-points, on the structure relaxed from parallel spins. With the two compared states relaxed and with the full k-points, this state lies 16.9 meV per Mn below parallel spins. The order that is lowest in the list has no final run to set against this one, so the pattern of the opposed spins is in doubt. The list leaves out further states, from +51 up."]}}